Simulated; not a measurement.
{"property": "hyperfine couplings of a paramagnetic defect, as ESR and ENDOR would see them", "host": "wurtzite ZnO", "formula": "ZnO", "defect": "As on a site of Zn", "symbol": "As_Zn", "charge": 2, "spin_S": "1/2", "method": "Every coupling is calculated by DFT, and not measured, in the plane-wave PAW program VASP 6.6.1 (a patched build), with the tensors as in Szász, Hornos, Marsman and Gali (Phys. Rev. B 88, 075202). Each is under its method's name: the screened hybrid HSE06; DD-PBE0, an unscreened hybrid with a share of 1/ε∞ = 0.229 of exact exchange (with ε∞ from r²SCAN in our DFT code); the meta-GGA r²SCAN; or the GGA PBEsol. With less exact exchange a trapped carrier tends to spread further. The cell has 140 sites, on r²SCAN's lattice from our DFT code, with one mean-value k-point, a cutoff of 400 eV and the PAW files As_GW, O and Zn_GW. The starting structure and the spin came from an earlier search over sites, shapes and spins, in r²SCAN and HSE06 in our DFT code. HSE06 relaxed it at that spin, aiming at forces under 0.05 eV/Å. Each method was then made self-consistent at that one structure and spin, from HSE06's orbitals. To show the one k-point's error, which is probably smaller in the hybrids, PBEsol was also run on a 2×2×2 Monkhorst–Pack mesh. The contact term includes VASP's perturbative term for the core's polarisation at O, which VASP finds with a GGA's potential in every method. It leaves out the frozen core's polarisation at As and Zn. The calculation is scalar-relativistic, with no spin–orbit coupling, and so has no g shift and no orbital term. It has no vibrations either. Nuclear spins, moments and abundances are from EasySpin's table, after Stone (IAEA INDC(NDS)-0658 and 0650). For Zn the quadrupole moment is from Stone's later table (INDC(NDS)-0833).", "lab_check": "For nuclei other than transition-metal guests' own, the method passed its check against 73 measured couplings of 45 centres: HSE06's median error in a coupling's size was 7%, with 65 within 30%. DD-PBE0's was 7%, r²SCAN's 10% and PBEsol's 19%. HSE06's median error in 16 measured quadrupole couplings' sizes was 8%, and 58 of 71 centres had the point group of their source's model. Signs weren't checked, and many of the measured values were read from abstracts or from others' tables. Another 8 measured centres have no finished calculation.", "known_error": "In tests in HSE06 on a few centres, the largest coupling of the atom with the most spin changed by up to 7% in a cell twice as large (5 centres, in SiC, AlN, Si₃N₄ and HfO₂), by up to 3% with a higher cutoff and finer grids (9 centres), and by under 1% when relaxed further (10). In the first two of those tests, weaker couplings changed by up to 11% and 6%. All of those were at the Γ point. For five more centres in smaller cells of InGaZnO₄, In₂O₃ and ZnO, three of them at a mean-value point, the higher cutoff and finer grids changed none by over 4%. In narrower gaps the spin reaches further, and the errors are larger: for Se⁺ in Si, in PBEsol, 512 sites on a mesh changed the nearest Si's coupling by about 20%, and a weaker one by over a factor of two. Each PAW file was tested on a few small radicals or free ions, against all-electron X2C in PySCF in the same functional, with the coupling's operator by our own code. Each isotope below has VASP's error in a for the worst test with s-like spin, and for the worst with pure p or d spin, whose a comes from polarisation alone, where there was such a test. Those errors are percentages of the all-electron HSE06 value, and a positive one lies on the side away from zero. With p or d spin, much of r²SCAN's and PBEsol's difference from HSE06 in a is this error in the core's treatment, so b and the atoms' spins compare the functionals more fairly. The field gradients weren't tested in that way. Quadrupole couplings of B, Zn, Ga, Ge and In may be somewhat off. Searching 47 defects again, with three times the random moves, found a state that was over 0.1 eV lower at 5 of their 154 stable charges (3%), all in oxides.", "definitions": "Couplings are for H = S·A·I, with the state's whole spin S, and include the sign of the isotope's magnetic moment. The isotropic part a is the contact term. The axial part b is half of the dipolar principal value of largest size, so an axial tensor has a + 2b along its axis and a − b across it. At g = 2, 28.0 MHz splits a line by 1 mT. Vzz is the electric field gradient's principal value of largest size, and η is |Vxx − Vyy|/|Vzz|. In the methods other than HSE06, b and Vzz are from the principal values whose axes lie nearest to HSE06's. An atom's spin is the net spin, in electrons, of all the space that is nearer to it than to any other atom, so a vacancy's is shared among its neighbours. The parts by angular momentum are those within its PAW sphere, which misses much of a diffuse orbital and can take in some of a neighbour's. Places are in Å from the defect's middle. They and the axes are in the Cartesian frame of the primitive cell below. A small v is a vacancy.", "notes": ["In the search this charge was never the lowest, at any Fermi level in the gap, so it would be seen only out of equilibrium, as after light or irradiation."], "structure_in_HSE06": {"in_words": "One As lies on a 4-fold site of Zn, with 4 O at 1.79 to 1.86 Å.", "atoms_as_element_x_y_z_spin": ["As 0.00 0.00 0.00 0.22", "O 0.00 0.00 1.79 0.06", "O -0.01 1.79 -0.46 0.17", "O -1.56 -0.89 -0.46 0.17", "O 1.56 -0.90 -0.46 0.17"]}, "spin_on_all_atoms_by_element": {"HSE06": {"As": 0.22, "O": 0.7, "Zn": 0.08}, "DD-PBE0": {"As": 0.21, "O": 0.7, "Zn": 0.08}, "r²SCAN": {"As": 0.21, "O": 0.7, "Zn": 0.1}, "PBEsol": {"As": 0.18, "O": 0.69, "Zn": 0.13}, "PBEsol on the mesh": {"As": 0.17, "O": 0.69, "Zn": 0.14}}, "isotopes": {"⁷⁵As": {"I": "3/2", "γ/2π_MHz/T": 7.315, "Q_barn": 0.314, "natural_abundance_percent": 100.0, "tests_on_radicals": {"with s-like spin": {"all_electron_a_in_HSE06_MHz": 1127, "VASP's_error_percent": {"HSE06": 2, "r²SCAN": -3, "PBEsol": 3}}, "with pure p spin": {"all_electron_a_in_HSE06_MHz": -25.0, "VASP's_error_percent": {"HSE06": 43, "r²SCAN": 218, "PBEsol": -30}}, "VASP's_error_in_b_in_HSE06_percent": 1}}, "¹⁷O": {"I": "5/2", "γ/2π_MHz/T": -5.774, "Q_barn": -0.0256, "natural_abundance_percent": 0.038, "tests_on_radicals": {"with s-like spin": {"all_electron_a_in_HSE06_MHz": -275, "VASP's_error_percent": {"HSE06": 3, "r²SCAN": 15, "PBEsol": 6}}, "with pure p spin": {"all_electron_a_in_HSE06_MHz": -58.8, "VASP's_error_percent": {"HSE06": 5, "r²SCAN": 69, "PBEsol": 19}}, "VASP's_error_in_b_in_HSE06_percent": 2}}, "⁶⁷Zn": {"I": "5/2", "γ/2π_MHz/T": 2.669, "Q_barn": 0.122, "natural_abundance_percent": 4.1, "tests_on_radicals": {"with s-like spin": {"all_electron_a_in_HSE06_MHz": 577, "VASP's_error_percent": {"HSE06": -2, "r²SCAN": -1, "PBEsol": 0}}, "VASP's_error_in_b_in_HSE06_percent": 3}}}, "about_the_shells": "No symmetry was imposed on the runs. The approximate point group has those of the crystal's operations that keep the nearby atoms within 0.07 Å (0.2 Å in a flexible network, if its bonds match), and the main spins and their couplings within 15%, in HSE06 or on a mesh if one was run. Spins and tensors are averaged over it, since the supercell and its k-point often have less symmetry than the defect. Where they split like nuclei by more than that, the group found is too low. A shell is the nuclei of one element that lie about as far from the defect's middle and whose principal values match within about 5% of the largest, by symmetry or by chance. Its values are their mean, and its place, neighbours and axis are those of one of them. Only the defect's own atoms, those with the most spin and the most strongly coupled are given, and none that lies nearly as close to the defect's image in the next cell. The values are for one frozen structure, whose spin can be gathered on fewer atoms than ESR finds. A real centre that hops or tunnels between like distortions shows their average, and one on another of the host's sites may differ.", "approximate_point_group": "C3v", "shells": [{"nucleus": "⁷⁵As", "count": 1, "role": "the defect's own and the one with the most spin in HSE06", "place_Å": "0.00 0.00 0.00", "neighbours": "4 O at 1.79 to 1.86 Å", "spin_on_each_atom": {"HSE06": 0.218, "DD-PBE0": 0.215, "r²SCAN": 0.206, "PBEsol": 0.176, "PBEsol on the mesh": 0.174}, "spin_in_its_sphere_in_HSE06": {"s": 0.191, "p": -0.016}, "isotropic_a_MHz": {"HSE06": 4900, "DD-PBE0": 4834, "r²SCAN": 4329, "PBEsol": 3581, "PBEsol on the mesh": 3539}, "axial_b_MHz": {"HSE06": 24.2, "DD-PBE0": 23.2, "r²SCAN": 22.3, "PBEsol": 11.9, "PBEsol on the mesh": 11.9}, "principal_values_in_HSE06_MHz": [4948, 4876, 4876], "axis_of_b_in_HSE06": "0.00 0.00 1.00", "quadrupole_coupling_eQVzz/h_MHz": {"HSE06": -20.5, "DD-PBE0": -19.8, "r²SCAN": -19.5, "PBEsol": -13.5, "PBEsol on the mesh": -13.5}, "η_in_HSE06": 0.0}, {"nucleus": "¹⁷O", "count": 3, "place_Å": "1.56 -0.90 -0.46", "from_the_nearest_atom_with_the_most_spin_Å": 1.86, "neighbours": "1 As at 1.86 Å and 3 Zn at 2.09 to 2.14 Å", "spin_on_each_atom": {"HSE06": 0.171, "DD-PBE0": 0.169, "r²SCAN": 0.156, "PBEsol": 0.134, "PBEsol on the mesh": 0.132}, "spin_in_its_sphere_in_HSE06": {"s": 0.019, "p": 0.132}, "isotropic_a_MHz": {"HSE06": -169, "DD-PBE0": -167, "r²SCAN": -159, "PBEsol": -125, "PBEsol on the mesh": -124}, "core's_part_of_a_in_HSE06_MHz": 20.3, "axial_b_MHz": {"HSE06": -27.9, "DD-PBE0": -27.6, "r²SCAN": -25.2, "PBEsol": -20.5, "PBEsol on the mesh": -20.3}, "principal_values_in_HSE06_MHz": [-225, -141, -141], "axis_of_b_in_HSE06": "0.86 -0.50 -0.12", "quadrupole_coupling_eQVzz/h_MHz": {"HSE06": -5.31, "DD-PBE0": -5.3, "r²SCAN": -5.39, "PBEsol": -5.33, "PBEsol on the mesh": -5.38}, "η_in_HSE06": 0.15}, {"nucleus": "¹⁷O", "count": 1, "place_Å": "0.00 0.00 1.79", "from_the_nearest_atom_with_the_most_spin_Å": 1.79, "neighbours": "1 As at 1.79 Å and 3 Zn at 2.16 Å", "spin_on_each_atom": {"HSE06": 0.064, "DD-PBE0": 0.065, "r²SCAN": 0.057, "PBEsol": 0.058, "PBEsol on the mesh": 0.058}, "spin_in_its_sphere_in_HSE06": {"s": 0.009, "p": 0.047}, "isotropic_a_MHz": {"HSE06": -77.8, "DD-PBE0": -78.1, "r²SCAN": -73.3, "PBEsol": -68.3, "PBEsol on the mesh": -67.1}, "core's_part_of_a_in_HSE06_MHz": 6.84, "axial_b_MHz": {"HSE06": -11.4, "DD-PBE0": -11.4, "r²SCAN": -9.88, "PBEsol": -8.98, "PBEsol on the mesh": -8.88}, "principal_values_in_HSE06_MHz": [-100, -66.4, -66.4], "axis_of_b_in_HSE06": "0.00 0.00 1.00", "quadrupole_coupling_eQVzz/h_MHz": {"HSE06": -6.3, "DD-PBE0": -6.27, "r²SCAN": -6.29, "PBEsol": -6.01, "PBEsol on the mesh": -6.04}, "η_in_HSE06": 0.0}, {"nucleus": "¹⁷O", "count": 1, "place_Å": "0.00 0.00 -3.10", "from_the_nearest_atom_with_the_most_spin_Å": 3.1, "neighbours": "4 Zn at 1.96 to 2.03 Å", "spin_on_each_atom": {"HSE06": 0.016, "DD-PBE0": 0.016, "r²SCAN": 0.016, "PBEsol": 0.016, "PBEsol on the mesh": 0.016}, "spin_in_its_sphere_in_HSE06": {"s": 0.001, "p": 0.009}, "isotropic_a_MHz": {"HSE06": -12.2, "DD-PBE0": -12.1, "r²SCAN": -12.2, "PBEsol": -10.4, "PBEsol on the mesh": -10.4}, "core's_part_of_a_in_HSE06_MHz": 1.36, "axial_b_MHz": {"HSE06": -2.18, "DD-PBE0": -2.21, "r²SCAN": -2.32, "PBEsol": -2.23, "PBEsol on the mesh": -2.21}, "principal_values_in_HSE06_MHz": [-16.6, -10.0, -10.0], "axis_of_b_in_HSE06": "0.00 0.00 1.00", "quadrupole_coupling_eQVzz/h_MHz": {"HSE06": 0.41, "DD-PBE0": 0.42, "r²SCAN": 0.42, "PBEsol": 0.36, "PBEsol on the mesh": 0.34}, "η_in_HSE06": 0.0}, {"nucleus": "⁶⁷Zn", "count": 6, "place_Å": "1.63 -2.90 0.12", "from_the_nearest_atom_with_the_most_spin_Å": 3.33, "neighbours": "4 O at 1.93 to 2.09 Å", "spin_on_each_atom": {"HSE06": 0.008, "DD-PBE0": 0.008, "r²SCAN": 0.008, "PBEsol": 0.009, "PBEsol on the mesh": 0.009}, "spin_in_its_sphere_in_HSE06": {"s": 0.002, "p": 0.002, "d": 0.002}, "isotropic_a_MHz": {"HSE06": 6.52, "DD-PBE0": 6.64, "r²SCAN": 6.96, "PBEsol": 7.64, "PBEsol on the mesh": 7.94}, "axial_b_MHz": {"HSE06": 0.64, "DD-PBE0": 0.65, "r²SCAN": 0.67, "PBEsol": 0.67, "PBEsol on the mesh": 0.66}, "principal_values_in_HSE06_MHz": [7.81, 6.04, 5.71], "axis_of_b_in_HSE06": "0.20 0.93 -0.32", "quadrupole_coupling_eQVzz/h_MHz": {"HSE06": 19.3, "DD-PBE0": 19.4, "r²SCAN": 19.1, "PBEsol": 19.3, "PBEsol on the mesh": 19.4}, "η_in_HSE06": 0.19}, {"nucleus": "⁶⁷Zn", "count": 1, "place_Å": "0.00 0.00 -5.13", "from_the_nearest_atom_with_the_most_spin_Å": 5.13, "neighbours": "4 O at 1.96 to 2.03 Å", "spin_on_each_atom": {"HSE06": 0.002, "DD-PBE0": 0.002, "r²SCAN": 0.003, "PBEsol": 0.003, "PBEsol on the mesh": 0.003}, "spin_in_its_sphere_in_HSE06": {"s": 0.001, "p": 0.001}, "isotropic_a_MHz": {"HSE06": 3.08, "DD-PBE0": 3.14, "r²SCAN": 3.73, "PBEsol": 4.02, "PBEsol on the mesh": 4.09}, "axial_b_MHz": {"HSE06": 0.22, "DD-PBE0": 0.22, "r²SCAN": 0.26, "PBEsol": 0.29, "PBEsol on the mesh": 0.29}, "principal_values_in_HSE06_MHz": [3.51, 2.86, 2.86], "axis_of_b_in_HSE06": "0.00 0.00 1.00", "quadrupole_coupling_eQVzz/h_MHz": {"HSE06": 8.54, "DD-PBE0": 8.55, "r²SCAN": 8.37, "PBEsol": 8.51, "PBEsol on the mesh": 8.56}, "η_in_HSE06": 0.0}, {"nucleus": "⁶⁷Zn", "count": 3, "place_Å": "0.00 1.96 2.71", "from_the_nearest_atom_with_the_most_spin_Å": 3.35, "neighbours": "4 O at 1.94 to 2.16 Å", "spin_on_each_atom": {"HSE06": 0.003, "DD-PBE0": 0.003, "r²SCAN": 0.004, "PBEsol": 0.005, "PBEsol on the mesh": 0.005}, "spin_in_its_sphere_in_HSE06": {"p": 0.001}, "isotropic_a_MHz": {"HSE06": 2.12, "DD-PBE0": 2.19, "r²SCAN": 2.64, "PBEsol": 3.6, "PBEsol on the mesh": 3.73}, "axial_b_MHz": {"HSE06": 0.25, "DD-PBE0": 0.25, "r²SCAN": 0.26, "PBEsol": 0.3, "PBEsol on the mesh": 0.3}, "principal_values_in_HSE06_MHz": [2.61, 1.97, 1.78], "axis_of_b_in_HSE06": "0.00 0.99 0.16", "quadrupole_coupling_eQVzz/h_MHz": {"HSE06": 23.2, "DD-PBE0": 23.2, "r²SCAN": 22.8, "PBEsol": 22.7, "PBEsol on the mesh": 22.8}, "η_in_HSE06": 0.12}, {"nucleus": "⁶⁷Zn", "count": 3, "place_Å": "0.00 -5.62 0.09", "from_the_nearest_atom_with_the_most_spin_Å": 5.63, "neighbours": "4 O at 1.96 to 1.99 Å", "spin_on_each_atom": {"HSE06": 0.001, "DD-PBE0": 0.001, "r²SCAN": 0.001, "PBEsol": 0.001, "PBEsol on the mesh": 0.001}, "isotropic_a_MHz": {"HSE06": 0.74, "DD-PBE0": 0.79, "r²SCAN": 1.04, "PBEsol": 1.52, "PBEsol on the mesh": 1.91}, "axial_b_MHz": {"HSE06": 0.06, "DD-PBE0": 0.07, "r²SCAN": 0.09, "PBEsol": 0.11, "PBEsol on the mesh": 0.1}, "principal_values_in_HSE06_MHz": [0.86, 0.68, 0.67], "axis_of_b_in_HSE06": "0.00 0.94 -0.34", "quadrupole_coupling_eQVzz/h_MHz": {"HSE06": -3.49, "DD-PBE0": -3.49, "r²SCAN": -3.37, "PBEsol": -3.32, "PBEsol on the mesh": -3.34}, "η_in_HSE06": 1.0}], "agreement_between_methods": {"about": "Each is against HSE06. The overlap is 1 − Σ|s − s′|/Σ(|s| + |s′|) over all atoms, and is 1 where their spins are the same. The counts and the mean are over the shells above that have a principal value of 5 MHz or more in HSE06, and the mean is of the changes' sizes, in the principal value whose axis lies nearest to that of HSE06's largest. DD-PBE0 has nearly HSE06's share of exact exchange in this host, so their agreement is little test.", "DD-PBE0": {"overlap_of_the_atoms'_spins": 0.99, "shells_with_the_same_sign_of_a": "5 of 5", "same_strongest_shell": true, "mean_change_in_the_largest_principal_value_percent": 1}, "r²SCAN": {"overlap_of_the_atoms'_spins": 0.94, "shells_with_the_same_sign_of_a": "5 of 5", "same_strongest_shell": true, "mean_change_in_the_largest_principal_value_percent": 7}, "PBEsol": {"overlap_of_the_atoms'_spins": 0.84, "shells_with_the_same_sign_of_a": "5 of 5", "same_strongest_shell": true, "mean_change_in_the_largest_principal_value_percent": 19}}, "host_crystal": {"space_group": "P6_3mc", "primitive_cell_Å": ["3.2354 0.0000 0.0000", "-1.6177 2.8020 0.0000", "0.0000 0.0000 5.2115"], "supercell_matrix": [[2, 4, -1], [1, -3, -1], [-4, -3, -1]], "nearest_image_Å": 12.4}, "run_times": ["a rough start in PBEsol or PBEsol+U, an HSE06 relaxation, and the couplings in HSE06 and then in the three other methods, and in PBEsol on a mesh, in VASP (140 atoms): 9,666 s on 32 vCPUs (Intel Xeon)."]}